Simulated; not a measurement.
{"material": "amorphous SiO₂/largely crystalline HfO₂ with an oxide layer of 75% Sc and 25% P", "family": "dipole layers between amorphous silica and largely crystalline hafnia", "design": {"dopant": "P", "codopant": "Sc", "share": 75}, "added_cations_1e14_per_cm2": {"P": 1.81, "Sc": 5.44}, "method": "Learned potentials made this structure. NEP89 quenched the two films, and PET-MAD relaxed them, and then, with every mass set to 25 u, melted the middle of the stack at 5000 K, held it at 3200 K for 4.5 ps, cooled it to 1400 K in 9 ps and then to 100 K, and relaxed it. r²SCAN at 500 eV (PAW, Γ point, dipole correction) then relaxed it for up to 12 steps, towards 0.12 eV/Å. Atoms tagged 0 stayed where the potentials put them, and those tagged 2 moved as one body. The undoped stacks' and crystalline oxides' values were calculated beforehand in the DFT code, with the same PAW files. A threshold shift is the vacuum step of a blank, which is the same stack with a layer of HfO₂, less this stack's. In trials with P alone, no chain of bonds joined the silica to the hafnia in 3 of 16 cells. The shift of such a cell is that of two separate faces with the oxide between them, and not of a bonded gate stack.", "check_against_measurements": "This method missed its check: for six elements, differences between mean shifts were 0.32 V off, where 0.25 was allowed and predicting no change gives 0.44. That supports a large change's direction, and not its size. The other quantities are unchecked. No measured shift was compared for P. Measured with Sc alone, in other stacks: −0.05 V for a whole film of its oxide, with fixed charge taken out (Adachi et al., ECS Transactions 11(4), 157, 2007).", "limits": "There is no silicon channel, gate metal or fixed charge, and the layer was put at the interface by hand. The potentials have no explicit long-range electrostatics. PET-MAD's energies favour large dipoles more than r²SCAN's do, so it probably exaggerates differences between layers. The slab's free faces can set its gap. The melt's height is fixed by an assumed volume for each oxide, which the added thickness mostly repeats.", "note": "This is one small glass. Its step scatters from glass to glass by 0.6 to 1.2 V, depending on the layer, so only the mean of many is a prediction. A state's shares are as the DFT code divides it among the atoms, and another division would give other shares.", "zero_of_the_shifts": "The blank only adds HfO₂ to HfO₂, which should shift nothing, yet its vacuum step lies 0.26 ± 0.05 V from that of the stack with no layer, for an unknown cause. So the zero of these shifts is unsure by about that much, and those from the blank were mostly more negative than the measured ones. This layer's mean shift is negative from the blank and positive from the stack with no layer, so the calculation doesn't show which way it moves a threshold.", "threshold_shift_of_all_cells_V": {"mean": -0.219, "standard_error": 0.077, "cells": 128, "mean_from_the_stack_with_no_layer": 0.046}, "r2SCAN": {"vacuum_step_hafnia_less_silica_eV": -0.888, "slab_gap_eV": 4.527, "highest_filled_state_shares": {"Si": 0.0, "O": 0.95, "Hf": 0.05, "P": 0.0, "Sc": 0.0}, "lowest_empty_state_shares": {"Si": 0.0, "O": 0.39, "Hf": 0.6, "P": 0.0, "Sc": 0.01}, "threshold_shift_V": -0.378, "largest_force_left_eV_per_angstrom": 0.119, "dopants": {"P": {"effective_coordination_number": 3.98, "oxygen_bond_angstrom": 1.535, "share_of_its_oxygens_on_Si": 0.0, "share_of_its_oxygens_on_Hf": 0.62}, "Sc": {"effective_coordination_number": 4.49, "oxygen_bond_angstrom": 2.057, "share_of_its_oxygens_on_Si": 0.36, "share_of_its_oxygens_on_Hf": 0.56}}, "Si_O_Si_bridges": 43, "oxygens_on_one_Si": 10, "O_O_bonds": 0}, "structure_from_the_learned_potentials": {"cell_angstrom": [10.5, 10.5, 29.0], "elements": "Si O Si O O O O O O Si O O Si O O O Si O O O Si O O O Si O O O O O Si O Si Si Si Si Si Si O O O O O Si Si O O O Si O O Si O Si Si O O Si O Si O O O O Si O O O O O Si O O O O Hf O O O O Hf O O Hf O Hf Hf O O O O O Hf O Hf O Hf O Hf Hf Hf O Hf O Hf O Hf O Hf O O Hf O O Hf O Hf O O O O O O Hf Hf Hf Hf O O O O Hf O O O O O O O O O Hf O O O O P Sc O P O O Sc O Sc O O O O Sc Sc O O O Sc O", "tags": "1101011001111011100000001111101011110001110010010010100110011011100100011222211212221212111121121112121222112221121122111211122112222222111122121111111111111111111111", "positions_angstrom": [[8.268, 3.248, 11.683], [10.481, 3.742, 14.649], [9.562, 9.841, 6.508], [0.774, 5.564, 9.942], [8.583, 8.67, 5.9], [1.838, 9.718, 12.84], [4.359, 10.263, 12.453], [3.155, 3.699, 8.063], [9.185, 4.072, 5.803], [5.488, 3.253, 11.601], [2.739, 10.186, 10.323], [0.222, 7.012, 12.012], [7.626, 7.636, 9.663], [2.905, 9.26, 7.796], [4.098, 8.044, 9.937], [5.564, 3.069, 9.98], [2.758, 8.848, 9.412], [1.441, 1.63, 7.499], [7.373, 2.01, 5.983], [2.531, 6.176, 7.513], [7.741, 3.559, 6.434], [5.068, 5.57, 7.793], [2.299, 7.861, 5.573], [6.284, 1.317, 8.254], [5.629, 0.461, 13.127], [1.181, 2.979, 9.783], [9.184, 7.174, 9.849], [6.859, 4.176, 11.901], [8.577, 5.17, 13.838], [8.574, 0.166, 7.525], [8.068, 9.158, 11.978], [7.752, 3.458, 8.09], [4.861, 6.717, 10.548], [6.884, 2.54, 9.163], [2.713, 3.109, 12.643], [8.866, 3.611, 14.446], [7.122, 0.737, 6.998], [2.515, 6.272, 5.896], [0.587, 4.054, 7.519], [7.057, 10.18, 12.835], [8.573, 2.619, 13.129], [3.837, 5.562, 9.926], [2.121, 0.061, 5.595], [1.067, 1.28, 5.93], [0.614, 4.166, 10.706], [4.037, 5.784, 5.419], [10.129, 0.573, 5.596], [1.341, 8.057, 9.725], [3.575, 5.255, 8.347], [0.416, 9.106, 7.02], [7.917, 2.262, 10.427], [7.108, 8.424, 6.599], [9.569, 4.114, 11.224], [5.492, 5.781, 6.233], [1.964, 9.177, 6.47], [7.388, 8.985, 10.533], [5.105, 6.571, 12.144], [1.657, 3.068, 8.235], [7.347, 8.009, 8.159], [2.825, 0.052, 11.911], [6.439, 6.591, 10.04], [6.373, 9.893, 6.44], [1.044, 2.543, 17.87], [4.076, 3.825, 12.077], [0.238, 7.051, 10.382], [0.985, 2.749, 5.221], [1.237, 5.369, 5.347], [5.696, 0.211, 14.763], [6.233, 7.219, 5.967], [6.572, 4.59, 5.906], [0.334, 4.105, 5.918], [7.804, 7.83, 12.92], [3.601, 8.226, 16.352], [2.324, 8.303, 21.959], [0.561, 3.37, 23.774], [4.073, 7.19, 22.245], [5.819, 5.783, 21.76], [0.606, 8.704, 16.621], [7.385, 9.883, 19.662], [7.577, 0.563, 23.71], [7.693, 8.334, 18.483], [4.069, 3.374, 23.772], [0.568, 0.561, 23.716], [4.067, 1.939, 22.247], [5.856, 4.767, 14.67], [0.573, 7.187, 22.252], [9.207, 5.633, 19.637], [7.565, 3.373, 23.77], [7.586, 1.903, 20.137], [6.327, 7.379, 14.93], [4.947, 10.106, 18.241], [2.96, 1.237, 17.144], [9.316, 4.522, 23.347], [0.438, 0.956, 15.529], [5.879, 0.812, 19.594], [2.312, 0.526, 21.762], [9.174, 0.75, 19.606], [1.077, 6.853, 14.487], [6.634, 6.14, 13.431], [2.315, 4.522, 23.347], [4.003, 8.367, 18.204], [5.817, 3.054, 21.952], [0.674, 8.199, 18.514], [4.066, 5.814, 23.713], [0.563, 1.936, 22.245], [4.08, 8.622, 23.774], [5.838, 5.646, 19.39], [0.882, 4.506, 19.429], [5.818, 4.524, 23.341], [7.573, 8.622, 23.772], [5.824, 8.306, 21.95], [2.585, 5.693, 19.74], [2.234, 9.525, 18.957], [9.316, 5.782, 21.766], [2.324, 1.048, 19.068], [4.742, 3.006, 15.95], [9.326, 9.775, 23.343], [9.327, 8.304, 21.958], [4.139, 4.59, 19.419], [9.701, 9.55, 18.662], [7.621, 6.958, 20.126], [0.578, 8.619, 23.779], [3.996, 1.594, 20.044], [7.204, 9.075, 14.794], [9.782, 10.229, 16.438], [7.568, 1.938, 22.241], [5.826, 9.772, 23.342], [7.511, 4.54, 19.369], [4.061, 7.126, 20.079], [5.821, 0.53, 21.76], [7.564, 5.815, 23.719], [7.573, 7.189, 22.246], [4.07, 0.563, 23.715], [2.314, 3.05, 21.962], [9.322, 0.529, 21.755], [2.31, 5.778, 21.764], [0.558, 6.944, 20.164], [7.689, 9.354, 16.726], [0.542, 1.452, 20.07], [2.293, 6.904, 18.134], [0.567, 5.811, 23.724], [2.325, 9.772, 23.347], [5.885, 7.376, 18.23], [9.315, 3.057, 21.954], [3.9, 5.386, 16.088], [9.588, 9.559, 11.965], [0.587, 3.988, 17.98], [2.391, 6.708, 16.024], [9.309, 7.027, 18.201], [5.126, 4.484, 16.005], [2.64, 3.008, 14.207], [8.964, 1.348, 17.719], [0.28, 8.716, 13.34], [6.05, 4.715, 17.251], [1.567, 2.467, 15.756], [5.76, 1.933, 12.504], [8.025, 3.153, 15.702], [2.58, 1.664, 11.946], [1.307, 4.738, 16.883], [0.202, 5.476, 13.5], [4.849, 1.13, 16.568], [1.469, 4.138, 12.124], [6.13, 1.865, 17.918], [9.557, 4.188, 17.99], [7.7, 3.103, 17.626], [9.206, 9.374, 14.678]]}, "structure_after_r2SCAN": {"cell_angstrom": [10.5, 10.5, 29.0], "elements": "Si O Si O O O O O O Si O O Si O O O Si O O O Si O O O Si O O O O O Si O Si Si Si Si Si Si O O O O O Si Si O O O Si O O Si O Si Si O O Si O Si O O O O Si O O O O O Si O O O O Hf O O O O Hf O O Hf O Hf Hf O O O O O Hf O Hf O Hf O Hf Hf Hf O Hf O Hf O Hf O Hf O O Hf O O Hf O Hf O O O O O O Hf Hf Hf Hf O O O O Hf O O O O O O O O O Hf O O O O P Sc O P O O Sc O Sc O O O O Sc Sc O O O Sc O", "tags": "1101011001111011100000001111101011110001110010010010100110011011100100011222211212221212111121121112121222112221121122111211122112222222111122121111111111111111111111", "positions_angstrom": [[8.201, 3.356, 11.63], [10.404, 3.947, 14.618], [9.562, 9.841, 6.508], [0.717, 5.658, 9.894], [8.583, 8.67, 5.9], [1.791, 9.859, 12.778], [4.308, 10.412, 12.345], [3.155, 3.699, 8.063], [9.185, 4.072, 5.803], [5.43, 3.393, 11.529], [2.675, 10.297, 10.258], [0.181, 7.147, 11.972], [7.581, 7.717, 9.679], [2.905, 9.26, 7.796], [4.043, 8.132, 9.956], [5.523, 3.141, 9.914], [2.716, 8.922, 9.409], [1.441, 1.63, 7.499], [7.373, 2.01, 5.983], [2.531, 6.176, 7.513], [7.741, 3.559, 6.434], [5.068, 5.57, 7.793], [2.299, 7.861, 5.573], [6.284, 1.317, 8.254], [5.555, 0.622, 13.042], [1.147, 3.048, 9.772], [9.133, 7.26, 9.864], [6.807, 4.304, 11.815], [8.522, 5.345, 13.73], [8.574, 0.166, 7.525], [8.01, 9.332, 11.9], [7.752, 3.458, 8.09], [4.802, 6.81, 10.557], [6.85, 2.562, 9.15], [2.652, 3.246, 12.556], [8.798, 3.805, 14.376], [7.122, 0.737, 6.998], [2.515, 6.272, 5.896], [0.587, 4.054, 7.519], [6.983, 10.356, 12.734], [8.531, 2.778, 13.089], [3.817, 5.634, 9.91], [2.121, 0.061, 5.595], [1.067, 1.28, 5.93], [0.547, 4.258, 10.648], [4.037, 5.784, 5.419], [10.129, 0.573, 5.596], [1.295, 8.148, 9.7], [3.575, 5.255, 8.347], [0.416, 9.106, 7.02], [7.848, 2.296, 10.436], [7.108, 8.424, 6.599], [9.493, 4.196, 11.114], [5.492, 5.781, 6.233], [1.964, 9.177, 6.47], [7.337, 9.116, 10.458], [5.003, 6.709, 12.157], [1.657, 3.068, 8.235], [7.347, 8.009, 8.159], [2.765, 0.19, 11.836], [6.392, 6.689, 10.086], [6.373, 9.893, 6.44], [0.929, 2.895, 17.738], [4.008, 3.961, 11.979], [0.194, 7.145, 10.35], [0.985, 2.749, 5.221], [1.237, 5.369, 5.347], [5.599, 0.393, 14.67], [6.233, 7.219, 5.967], [6.572, 4.59, 5.906], [0.334, 4.105, 5.918], [7.744, 8.005, 12.832], [3.524, 8.547, 16.224], [2.195, 8.65, 21.818], [0.432, 3.717, 23.633], [3.944, 7.537, 22.104], [5.689, 6.13, 21.619], [0.499, 9.01, 16.485], [7.269, 10.216, 19.531], [7.448, 0.91, 23.57], [7.565, 8.651, 18.37], [3.94, 3.721, 23.631], [0.438, 0.908, 23.576], [3.937, 2.286, 22.106], [5.75, 4.967, 14.573], [0.444, 7.534, 22.111], [9.093, 5.966, 19.496], [7.435, 3.72, 23.629], [7.463, 2.245, 19.985], [6.33, 7.544, 14.888], [4.822, 10.425, 18.126], [2.823, 1.506, 17.043], [9.186, 4.87, 23.206], [0.308, 1.217, 15.398], [5.758, 1.143, 19.46], [2.182, 0.874, 21.621], [9.045, 1.072, 19.474], [0.95, 7.097, 14.425], [6.599, 6.314, 13.381], [2.186, 4.869, 23.206], [3.886, 8.688, 18.083], [5.687, 3.401, 21.811], [0.562, 8.531, 18.378], [3.936, 6.161, 23.572], [0.434, 2.283, 22.104], [3.95, 8.969, 23.633], [5.713, 5.965, 19.261], [0.736, 4.838, 19.31], [5.689, 4.871, 23.2], [7.443, 8.97, 23.631], [5.694, 8.654, 21.809], [2.449, 6.031, 19.605], [2.112, 9.851, 18.844], [9.187, 6.13, 21.625], [2.2, 1.366, 18.97], [4.58, 3.277, 15.884], [9.197, 10.122, 23.202], [9.197, 8.651, 21.818], [4.002, 4.93, 19.284], [9.597, 9.877, 18.542], [7.5, 7.29, 19.995], [0.448, 8.966, 23.638], [3.877, 1.929, 19.911], [7.113, 9.276, 14.706], [9.656, 10.511, 16.318], [7.439, 2.286, 22.1], [5.696, 10.119, 23.201], [7.394, 4.876, 19.249], [3.925, 7.458, 19.947], [5.691, 0.877, 21.619], [7.435, 6.162, 23.578], [7.443, 7.537, 22.105], [3.94, 0.91, 23.574], [2.185, 3.398, 21.821], [9.192, 0.876, 21.614], [2.18, 6.125, 21.623], [0.436, 7.279, 20.022], [7.571, 9.666, 16.615], [0.413, 1.793, 19.934], [2.192, 7.254, 18.002], [0.438, 6.158, 23.583], [2.195, 10.119, 23.206], [5.762, 7.696, 18.111], [9.186, 3.404, 21.813], [3.786, 5.669, 15.936], [9.531, 9.727, 11.879], [0.463, 4.336, 17.847], [2.307, 7.023, 15.912], [9.182, 7.36, 18.068], [4.996, 4.741, 15.904], [2.583, 3.164, 14.119], [8.856, 1.663, 17.594], [0.201, 8.895, 13.286], [5.914, 5.0, 17.144], [1.473, 2.689, 15.662], [5.694, 2.105, 12.471], [7.906, 3.4, 15.608], [2.521, 1.799, 11.864], [1.196, 5.122, 16.791], [0.16, 5.662, 13.456], [4.719, 1.385, 16.456], [1.392, 4.264, 12.069], [6.023, 2.149, 17.771], [9.435, 4.529, 17.836], [7.577, 3.407, 17.54], [9.105, 9.604, 14.576]]}, "run_times": ["melt and quench of 2 cells with the learned potential PET-MAD, 64 runs (166 atoms): 2,189 to 5,757 s each on 4 vCPUs (AMD EPYC, Intel Xeon).", "r²SCAN relaxation, 128 runs (166 atoms): 149 to 872 s each on 16 vCPUs (AMD EPYC, Intel Xeon).", "HSE06 single point, 4 runs (166 atoms): 520 to 951 s each on 16 vCPUs (AMD EPYC, Intel Xeon)."]}